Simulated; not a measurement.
{"formula": "Pb2(C2O4)Br2", "space_group": "C2/m", "property": "refractive index and optical absorption", "method": {"name": "r²SCAN+rVV10 by independent particles, moved to HSE06's gap, without excitons, local fields, phonons or spin–orbit coupling", "program": "dft", "known_error": "In our tests on 54 crystals with direct gaps over 1.2 eV, it missed the refractive index measured below the gap by 3% on average, while Abbe numbers were about a quarter too high, and absorption near the edge was often only half the measured."}, "notes": ["Local fields, which are strong in a molecule or a molecular ion, would lower the index most along its bonds, and can halve the birefringence, though they hardly changed a carbonate's. If p, d or f levels of Pb form a band edge, spin–orbit coupling mixes them, which can brighten a weak or forbidden transition, though not one that parity forbids, and can shrink the spread between polarisations.", "The onsets share the error of HSE06's gap. In our tests on ten halides of Tl or Pb, HSE06 without spin–orbit coupling missed the measured gap by 0.3 eV on average, either way.", "In our tests on five halides of Tl or Pb, HSE06's gap with the coupling was 0.4 to 1.0 eV narrower than the measured one.", "Coordinates of k are in the reciprocal axes of the conventional cell.", "The remaining notes are on the crystal's structure and ground state.", "The gap in r²SCAN+rVV10 is typically 20 to 30% too narrow, by our tests.", "With spin–orbit coupling a gap in r²SCAN+rVV10 is usually too narrow, so it needn't be nearer the real one than the gap without."], "caution": "Some of these results are doubtful; see the notes after them.", "structure": {"cell": {"a": 5.981, "b": 5.95, "c": 9.775, "beta": 95.96}, "sites": [["Pb", "4i", 0.273, 0, 0.7361], ["C", "4g", 0, 0.1305, 0], ["O", "8j", 0.0592, 0.2278, 0.8956], ["Br", "4i", 0.2308, 0, 0.3828]], "relaxed_in": "r²SCAN+rVV10", "starting_structure": "a calculated one from the Alexandria database"}, "values": {"refractive_index_at_long_wavelengths": 2.14, "electronic_permittivity": 4.6, "refractive_index_at_589_nm": 2.22, "refractive_index_at_589_nm_by_polarisation": {"at 37° from a": 2.15, "along b": 2.25, "at 32° from c": 2.26}, "birefringence_at_long_wavelengths": 0.112, "birefringence_at_589_nm": 0.11, "abbe_number": 20, "onset_of_direct_absorption_at_1_per_μm_eV": 3.95, "onset_above_band_gap_eV": 0.14, "onset_of_direct_absorption_at_10_per_μm_eV": 4.15, "direct_absorption_at_589_nm_per_μm": 0, "efficiency_of_an_ideal_solar_cell_0.5_μm_thick_by_direct_absorption_percent": 0.0}, "ground_state": {"method": "r²SCAN+rVV10", "program": "dft", "energy_above_hull_meV_per_atom": 45, "magnetic_order": "none"}, "notes_on_the_results": {"notes": ["Every transition is moved up by 0.88 eV, which makes the least direct gap 3.94 eV, as in HSE06. The band gap in HSE06 is 3.80 eV, and without phonons nothing is absorbed between the two.", "The transition across r²SCAN+rVV10's least direct gap, at a point near k = (0.1, 0, 0.22), is weak: its Kane energy 2|p|²/m is 0.18 eV, as a mean over polarisations. The first transition at that point whose mean Kane energy is 1 eV or more lies 1.65 eV higher.", "Some polarisation reaches 1 per μm at 3.94 eV, and at 4.15 eV all of them do, a spread of 0.21 eV. The first polarisation lies at 32° from c and the last at 31° from a, 86° apart.", "Up to 11 eV, the mean ε₂, smoothed by 0.1 eV, has peaks of 1.9 at 4.3 eV and 9.0 at 6.1 eV.", "Spin–orbit coupling, which is left out, narrows the least direct gap by 0.29 eV, and may move the onsets by as much."]}, "run_times": {"this_property": ["HSE06 single point with band energies (10 atoms, 64 k-points, bands at 4 k-points): 11 s on 16 vCPUs (Intel Xeon).", "r²SCAN+rVV10 single point with independent-particle optics (10 atoms, 100 k-points, 50-point k-mesh for the optics, 73 bands, k·p interpolation between the k-points): 46 s on 4 vCPUs (Intel Xeon).", "r²SCAN+rVV10 single point with independent-particle optics (10 atoms, 100 k-points, 1 k-point for the optics, 18 empty bands): 14 s on 4 vCPUs (Intel Xeon).", "Together these used 6.9 vCPU-minutes."]}}